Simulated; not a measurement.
{"material": "amorphous Si₀.₆Hf₀.₄O₁.₇₁N₀.₁₉ on 4H-SiC", "family": "amorphous insulators on GaN and silicon carbide", "design": {"channel": "4H-SiC", "host": "Si", "guest": "Hf", "share": 0.4, "nitrogen": 0.1}, "what": "one periodic stack of amorphous Si₀.₆Hf₀.₄O₁.₇₁N₀.₁₉ and 4H-SiC(0001), with two interfaces", "formula": "Hf14C120H24N8O70Si141", "method": "Quenched from the melt with the learned potential PET-MAD, and partly relaxed in r²SCAN with the channel's inner planes held. The barriers use this stack's line-up, HSE06 edges for the channel, and dielectric-dependent PBE0 edges for the vibrating glass. The channel is two mirrored halves, whose backs are capped with hydrogen and face each other across a gap.", "check_against_measurements": {"summary": "Barriers for holes were compared with 18 photoemission values from three groups, mostly of simple oxides on GaN. A change of insulator within one group's values was 0.63 eV off, against 1.03 eV for predicting no change, but among the metal oxides alone it was hardly better than predicting no change. Barriers for electrons failed the same check (1.6 eV off, no better than no change), and oxynitrides, the interface's own dipole and the other properties are unchecked.", "properties": {"barrier for holes": {"bar": "missed, with an error in a change of 0.63 eV, where 0.5 was allowed and predicting no change gives 1.03", "least_change_taken_as_resolved": "0.65 eV"}}, "failed": {"barrier for electrons": "an error in a change of 1.63 eV, against a bar of 0.50 and 1.60 for predicting no change"}}, "known_limit": "Against 12 measured cases on GaN and SiC, ten of this method's conduction edges were within about 0.8 eV, as often high as low. MgO's was about 3 eV too low, and that of an oxide of Al and Ti 1.5 eV too high. So a change in the barrier for electrons between insulators was no better than predicting none.", "caveats": ["By our own rule, a cell is partly crystallised if its cations' strongest Bragg peak is over half a perfect crystal's. Glassy ones have 0.15 to 0.4 of it, and some lie between.", "The hybrid's gaps of these glasses can miss those of real films by about 2 eV either way. Silica's is 9.9 eV against a measured 8.9 (Afanas'ev and Stesmans, 2000), and MgO's barriers on GaN are 2.3 eV for holes and 0.1 for electrons, against a measured 1.2 and 2.8 (Supardan and colleagues, 2019)."], "against_photoemission": "This very pair wasn't compared. In the check's SiO₂ on 4H-SiC, the insulator's conduction edge over the channel's valence edge is 0.13 eV above one group's measured value, and the barrier for holes is 0.88 eV above one group's measured value. Nitrogen moves the valence edge, and this design may miss by another amount.", "quench_ps": 13.8, "partly_crystallised": false, "strongest_bragg_peak_of_the_cations": 0.244, "barriers_ev": {"electrons": 1.376, "holes": 2.649}, "r2scan_gap_at_one_k_point_ev": 2.877, "largest_force_left_ev_angstrom": 0.055, "structure_from_learned_potential": {"lattice_angstrom": [[9.228, 5.328, 0.0], [-9.228, 5.328, 0.0], [0.0, 0.0, 45.443]], "sites_fractional": [["Si", 1.0, 0.5075, 0.6024], ["Si", 0.1718, 0.8417, 0.6032], ["Si", 0.0047, 0.0075, 0.6039], ["Si", 0.1678, 0.3426, 0.6032], ["Si", 0.3303, 0.6751, 0.605], ["Si", 0.3411, 0.1764, 0.6009], ["Si", 0.5025, 0.5081, 0.6034], ["Si", 0.6715, 0.8425, 0.604], ["Si", 0.5078, 0.0082, 0.6035], ["Si", 0.6703, 0.3419, 0.6026], ["Si", 0.8353, 0.6718, 0.6019], ["Si", 0.8351, 0.1727, 0.6017], ["C", 0.168, 0.674, 0.5892], ["C", 0.3386, 0.0056, 0.5894], ["C", 0.1701, 0.175, 0.5895], ["C", 0.3346, 0.509, 0.5906], ["C", 0.5007, 0.8374, 0.5903], ["C", 0.5046, 0.3431, 0.5886], ["C", 0.6691, 0.6745, 0.5893], ["C", 0.838, 0.0059, 0.589], ["C", 0.6687, 0.1737, 0.5885], ["C", 0.8351, 0.5062, 0.5879], ["C", 0.0046, 0.8403, 0.5899], ["C", 0.0015, 0.3399, 0.5892], ["Si", 0.1671, 0.6681, 0.5477], ["Si", 0.3344, 0.0003, 0.5476], ["Si", 0.1667, 0.1682, 0.5478], ["Si", 0.3336, 0.502, 0.5482], ["Si", 0.4997, 0.8335, 0.5483], ["Si", 0.5011, 0.3354, 0.5474], ["Si", 0.6668, 0.6681, 0.5478], ["Si", 0.8341, 0.0005, 0.5477], ["Si", 0.6666, 0.1676, 0.5474], ["Si", 0.8334, 0.5007, 0.5472], ["Si", 0.0009, 0.8344, 0.5479], ["Si", 0.0001, 0.3342, 0.5476], ["C", 0.1667, 0.5, 0.5339], ["C", 0.3333, 0.8333, 0.5339], ["C", 0.1667, 1.0, 0.5339], ["C", 0.3333, 0.3333, 0.5339], ["C", 0.5, 0.6667, 0.5339], ["C", 0.5, 0.1667, 0.5339], ["C", 0.6667, 0.5, 0.5339], ["C", 0.8333, 0.8333, 0.5339], ["C", 0.6667, 1.0, 0.5339], ["C", 0.8333, 0.3333, 0.5339], ["C", 0.0, 0.6667, 0.5339], ["C", 0.0, 0.1667, 0.5339], ["Si", 0.1667, 0.5, 0.4922], ["Si", 0.3333, 0.8333, 0.4922], ["Si", 0.1667, 1.0, 0.4922], ["Si", 0.3333, 0.3333, 0.4922], ["Si", 0.5, 0.6667, 0.4922], ["Si", 0.5, 0.1667, 0.4922], ["Si", 0.6667, 0.5, 0.4922], ["Si", 0.8333, 0.8333, 0.4922], ["Si", 0.6667, 1.0, 0.4922], ["Si", 0.8333, 0.3333, 0.4922], ["Si", 0.0, 0.6667, 0.4922], ["Si", 0.0, 0.1667, 0.4922], ["C", 0.1667, 0.6667, 0.4784], ["C", 0.3333, 0.0, 0.4784], ["C", 0.1667, 0.1667, 0.4784], ["C", 0.3333, 0.5, 0.4784], ["C", 0.5, 0.8333, 0.4784], ["C", 0.5, 0.3333, 0.4784], ["C", 0.6667, 0.6667, 0.4784], ["C", 0.8333, 0.0, 0.4784], ["C", 0.6667, 0.1667, 0.4784], ["C", 0.8333, 0.5, 0.4784], ["C", 0.0, 0.8333, 0.4784], ["C", 0.0, 0.3333, 0.4784], ["Si", 0.1667, 0.6667, 0.4368], ["Si", 0.3333, 0.0, 0.4368], ["Si", 0.1667, 0.1667, 0.4368], ["Si", 0.3333, 0.5, 0.4368], ["Si", 0.5, 0.8333, 0.4368], ["Si", 0.5, 0.3333, 0.4368], ["Si", 0.6667, 0.6667, 0.4368], ["Si", 0.8333, 0.0, 0.4368], ["Si", 0.6667, 0.1667, 0.4368], ["Si", 0.8333, 0.5, 0.4368], ["Si", 0.0, 0.8333, 0.4368], ["Si", 0.0, 0.3333, 0.4368], ["C", 1.0, 0.5, 0.4231], ["C", 0.1667, 0.8333, 0.4231], ["C", 0.0, 0.0, 0.4231], ["C", 0.1667, 0.3333, 0.4231], ["C", 0.3333, 0.6667, 0.4231], ["C", 0.3333, 0.1667, 0.4231], ["C", 0.5, 0.5, 0.4231], ["C", 0.6667, 0.8333, 0.4231], ["C", 0.5, 1.0, 0.4231], ["C", 0.6667, 0.3333, 0.4231], ["C", 0.8333, 0.6667, 0.4231], ["C", 0.8333, 0.1667, 0.4231], ["Si", 1.0, 0.5, 0.3814], ["Si", 0.1667, 0.8333, 0.3814], ["Si", 0.0, 0.0, 0.3814], ["Si", 0.1667, 0.3333, 0.3814], ["Si", 0.3333, 0.6667, 0.3814], ["Si", 0.3333, 0.1667, 0.3814], ["Si", 0.5, 0.5, 0.3814], ["Si", 0.6667, 0.8333, 0.3814], ["Si", 0.5, 1.0, 0.3814], ["Si", 0.6667, 0.3333, 0.3814], ["Si", 0.8333, 0.6667, 0.3814], ["Si", 0.8333, 0.1667, 0.3814], ["C", 0.1667, 0.6667, 0.3675], ["C", 0.3333, 0.0, 0.3675], ["C", 0.1667, 0.1667, 0.3675], ["C", 0.3333, 0.5, 0.3675], ["C", 0.5, 0.8333, 0.3675], ["C", 0.5, 0.3333, 0.3675], ["C", 0.6667, 0.6667, 0.3675], ["C", 0.8333, 0.0, 0.3675], ["C", 0.6667, 0.1667, 0.3675], ["C", 0.8333, 0.5, 0.3675], ["C", 0.0, 0.8333, 0.3675], ["C", 0.0, 0.3333, 0.3675], ["H", 0.1667, 0.6667, 0.344], ["H", 0.3333, 0.0, 0.344], ["H", 0.1667, 0.1667, 0.344], ["H", 0.3333, 0.5, 0.344], ["H", 0.5, 0.8333, 0.344], ["H", 0.5, 0.3333, 0.344], ["H", 0.6667, 0.6667, 0.344], ["H", 0.8333, 0.0, 0.344], ["H", 0.6667, 0.1667, 0.344], ["H", 0.8333, 0.5, 0.344], ["H", 0.0, 0.8333, 0.344], ["H", 0.0, 0.3333, 0.344], ["Si", 0.9925, 0.4958, 0.9979], ["Si", 0.1637, 0.8324, 0.9993], ["Si", 0.9997, 0.9984, 0.0028], ["Si", 0.1639, 0.3381, 0.9976], ["Si", 0.3313, 0.669, 0.0011], ["Si", 0.3285, 0.1671, 0.9993], ["Si", 0.4926, 0.5035, 0.9991], ["Si", 0.6689, 0.8374, 0.9999], ["Si", 0.5015, 0.005, 0.9994], ["Si", 0.6617, 0.3331, 0.0005], ["Si", 0.8314, 0.6652, 0.0002], ["Si", 0.8349, 0.1653, 0.0043], ["C", 0.1606, 0.6641, 0.0131], ["C", 0.3325, 0.0007, 0.0129], ["C", 0.165, 0.1702, 0.0134], ["C", 0.3289, 0.5012, 0.0142], ["C", 0.5015, 0.8378, 0.0131], ["C", 0.4957, 0.3357, 0.013], ["C", 0.6638, 0.6676, 0.0126], ["C", 0.8323, 0.9978, 0.0163], ["C", 0.666, 0.1676, 0.0141], ["C", 0.8299, 0.4978, 0.0137], ["C", 0.9993, 0.8316, 0.0145], ["C", 0.9994, 0.3359, 0.0139], ["Si", 0.1648, 0.6656, 0.055], ["Si", 0.3331, 0.9999, 0.055], ["Si", 0.1669, 0.1681, 0.0552], ["Si", 0.3322, 0.4996, 0.0553], ["Si", 0.5006, 0.8345, 0.0552], ["Si", 0.499, 0.3341, 0.055], ["Si", 0.6659, 0.6667, 0.0549], ["Si", 0.833, 0.999, 0.0567], ["Si", 0.666, 0.1666, 0.0558], ["Si", 0.8331, 0.4995, 0.0552], ["Si", 0.0002, 0.8327, 0.0557], ["Si", 0.001, 0.3349, 0.0555], ["C", 0.1667, 0.5, 0.0691], ["C", 0.3333, 0.8333, 0.0691], ["C", 0.1667, 1.0, 0.0691], ["C", 0.3333, 0.3333, 0.0691], ["C", 0.5, 0.6667, 0.0691], ["C", 0.5, 0.1667, 0.0691], ["C", 0.6667, 0.5, 0.0691], ["C", 0.8333, 0.8333, 0.0691], ["C", 0.6667, 1.0, 0.0691], ["C", 0.8333, 0.3333, 0.0691], ["C", 0.0, 0.6667, 0.0691], ["C", 0.0, 0.1667, 0.0691], ["Si", 0.1667, 0.5, 0.1108], ["Si", 0.3333, 0.8333, 0.1108], ["Si", 0.1667, 1.0, 0.1108], ["Si", 0.3333, 0.3333, 0.1108], ["Si", 0.5, 0.6667, 0.1108], ["Si", 0.5, 0.1667, 0.1108], ["Si", 0.6667, 0.5, 0.1108], ["Si", 0.8333, 0.8333, 0.1108], ["Si", 0.6667, 1.0, 0.1108], ["Si", 0.8333, 0.3333, 0.1108], ["Si", 0.0, 0.6667, 0.1108], ["Si", 0.0, 0.1667, 0.1108], ["C", 0.1667, 0.6667, 0.1247], ["C", 0.3333, 0.0, 0.1247], ["C", 0.1667, 0.1667, 0.1247], ["C", 0.3333, 0.5, 0.1247], ["C", 0.5, 0.8333, 0.1247], ["C", 0.5, 0.3333, 0.1247], ["C", 0.6667, 0.6667, 0.1247], ["C", 0.8333, 0.0, 0.1247], ["C", 0.6667, 0.1667, 0.1247], ["C", 0.8333, 0.5, 0.1247], ["C", 0.0, 0.8333, 0.1247], ["C", 0.0, 0.3333, 0.1247], ["Si", 0.1667, 0.6667, 0.1662], ["Si", 0.3333, 0.0, 0.1662], ["Si", 0.1667, 0.1667, 0.1662], ["Si", 0.3333, 0.5, 0.1662], ["Si", 0.5, 0.8333, 0.1662], ["Si", 0.5, 0.3333, 0.1662], ["Si", 0.6667, 0.6667, 0.1662], ["Si", 0.8333, 0.0, 0.1662], ["Si", 0.6667, 0.1667, 0.1662], ["Si", 0.8333, 0.5, 0.1662], ["Si", 0.0, 0.8333, 0.1662], ["Si", 0.0, 0.3333, 0.1662], ["C", 1.0, 0.5, 0.18], ["C", 0.1667, 0.8333, 0.18], ["C", 0.0, 0.0, 0.18], ["C", 0.1667, 0.3333, 0.18], ["C", 0.3333, 0.6667, 0.18], ["C", 0.3333, 0.1667, 0.18], ["C", 0.5, 0.5, 0.18], ["C", 0.6667, 0.8333, 0.18], ["C", 0.5, 1.0, 0.18], ["C", 0.6667, 0.3333, 0.18], ["C", 0.8333, 0.6667, 0.18], ["C", 0.8333, 0.1667, 0.18], ["Si", 1.0, 0.5, 0.2216], ["Si", 0.1667, 0.8333, 0.2216], ["Si", 0.0, 0.0, 0.2216], ["Si", 0.1667, 0.3333, 0.2216], ["Si", 0.3333, 0.6667, 0.2216], ["Si", 0.3333, 0.1667, 0.2216], ["Si", 0.5, 0.5, 0.2216], ["Si", 0.6667, 0.8333, 0.2216], ["Si", 0.5, 1.0, 0.2216], ["Si", 0.6667, 0.3333, 0.2216], ["Si", 0.8333, 0.6667, 0.2216], ["Si", 0.8333, 0.1667, 0.2216], ["C", 0.1667, 0.6667, 0.2355], ["C", 0.3333, 0.0, 0.2355], ["C", 0.1667, 0.1667, 0.2355], ["C", 0.3333, 0.5, 0.2355], ["C", 0.5, 0.8333, 0.2355], ["C", 0.5, 0.3333, 0.2355], ["C", 0.6667, 0.6667, 0.2355], ["C", 0.8333, 0.0, 0.2355], ["C", 0.6667, 0.1667, 0.2355], ["C", 0.8333, 0.5, 0.2355], ["C", 0.0, 0.8333, 0.2355], ["C", 0.0, 0.3333, 0.2355], ["H", 0.1667, 0.6667, 0.2591], ["H", 0.3333, 0.0, 0.2591], ["H", 0.1667, 0.1667, 0.2591], ["H", 0.3333, 0.5, 0.2591], ["H", 0.5, 0.8333, 0.2591], ["H", 0.5, 0.3333, 0.2591], ["H", 0.6667, 0.6667, 0.2591], ["H", 0.8333, 0.0, 0.2591], ["H", 0.6667, 0.1667, 0.2591], ["H", 0.8333, 0.5, 0.2591], ["H", 0.0, 0.8333, 0.2591], ["H", 0.0, 0.3333, 0.2591], ["O", 0.7712, 0.4126, 0.8411], ["O", 0.5666, 0.9977, 0.8367], ["O", 0.8191, 0.1583, 0.6374], ["Si", 0.3279, 0.1802, 0.928], ["O", 0.9229, 0.6275, 0.7366], ["O", 0.5095, 0.2206, 0.8265], ["O", 0.6442, 0.312, 0.9649], ["Si", 0.2344, 0.7605, 0.6633], ["N", 0.753, 0.5955, 0.6923], ["O", 0.2328, 0.6311, 0.8666], ["O", 0.4731, 0.1698, 0.9192], ["O", 0.3406, 0.3686, 0.8089], ["Si", 0.7482, 0.5632, 0.7281], ["O", 0.8645, 0.1398, 0.8175], ["O", 0.1636, 0.8277, 0.9632], ["O", 0.7132, 0.061, 0.6882], ["O", 0.9983, 0.5194, 0.6378], ["N", 0.3538, 0.836, 0.6922], ["O", 0.5083, 0.5207, 0.6392], ["Si", 0.1565, 0.9425, 0.8261], ["O", 0.9825, 0.9884, 0.9669], ["Si", 0.2239, 0.498, 0.8857], ["Si", 0.7352, 0.4749, 0.8703], ["O", 0.1951, 0.8527, 0.7359], ["O", 0.0652, 0.9383, 0.8532], ["Si", 0.2811, 0.2346, 0.7865], ["Hf", 0.2157, 0.7569, 0.7774], ["O", 0.0623, 0.3799, 0.8964], ["O", 0.1056, 0.8005, 0.8051], ["Hf", 0.4078, 0.8188, 0.8632], ["Hf", 0.3813, 0.6736, 0.7122], ["O", 0.2931, 0.0504, 0.697], ["Si", 0.4031, 0.6475, 0.775], ["O", 0.4687, 0.5111, 0.9635], ["Hf", 0.6591, 0.6745, 0.6638], ["O", 0.8258, 0.9593, 0.8682], ["Si", 0.6826, 0.0163, 0.6533], ["O", 0.3218, 0.5596, 0.9164], ["Hf", 0.3125, 0.8029, 0.9365], ["O", 0.6019, 0.4973, 0.8662], ["O", 0.8363, 0.3533, 0.693], ["O", 0.0769, 0.6768, 0.6852], ["Si", 0.5587, 0.2512, 0.7536], ["O", 0.5091, 0.0222, 0.9618], ["Si", 0.6569, 0.3604, 0.8125], ["O", 0.7035, 0.6413, 0.7537], ["Si", 0.5264, 0.9703, 0.762], ["O", 0.4165, 0.2464, 0.767], ["O", 0.3557, 0.1784, 0.6363], ["Si", 0.8493, 0.2138, 0.7003], ["O", 0.1659, 0.2326, 0.7626], ["O", 0.849, 0.1484, 0.9684], ["O", 0.0262, 0.0143, 0.6397], ["Hf", 0.8411, 0.2198, 0.7822], ["O", 0.1475, 0.6049, 0.7395], ["O", 0.1905, 0.0645, 0.9103], ["O", 0.3419, 0.5251, 0.7492], ["Si", 0.3512, 0.9638, 0.7149], ["Hf", 0.2052, 0.096, 0.6647], ["Hf", 0.7439, 0.9329, 0.8304], ["O", 0.8373, 0.6571, 0.9651], ["O", 0.972, 0.4768, 0.9611], ["Hf", 0.9502, 0.6574, 0.9306], ["O", 0.1902, 0.8544, 0.6407], ["O", 0.9121, 0.7931, 0.91], ["O", 0.2502, 0.2748, 0.6846], ["O", 0.3038, 0.6851, 0.6417], ["Si", 0.1575, 0.3474, 0.6743], ["N", 0.1622, 0.3544, 0.9598], ["Si", 0.3262, 0.4467, 0.9414], ["O", 0.5557, 0.7001, 0.6971], ["Si", 0.6981, 0.6692, 0.7888], ["O", 0.3011, 0.4338, 0.8648], ["O", 0.0369, 0.3967, 0.7788], ["O", 0.3121, 0.9523, 0.8412], ["O", 0.9121, 0.0817, 0.9217], ["O", 0.4146, 0.97, 0.7897], ["Hf", 0.8349, 0.4947, 0.6648], ["O", 0.5286, 0.6453, 0.7935], ["O", 0.5351, 0.0116, 0.6396], ["O", 0.4496, 0.8832, 0.9028], ["Hf", 0.4644, 0.5214, 0.8384], ["O", 0.682, 0.0115, 0.7728], ["Hf", 0.9606, 0.3076, 0.9336], ["O", 0.2084, 0.4875, 0.6956], ["O", 0.1643, 0.3581, 0.6391], ["O", 0.5265, 0.7344, 0.8483], ["O", 0.6973, 0.8687, 0.9634], ["O", 0.355, 0.3396, 0.9205], ["Si", 0.8523, 0.0059, 0.9531], ["O", 0.6435, 0.3874, 0.7321], ["O", 0.8249, 0.5039, 0.8989], ["N", 0.4997, 0.0766, 0.737], ["Si", 0.077, 0.6864, 0.7213], ["O", 0.8933, 0.2222, 0.7355], ["N", 0.8044, 0.8126, 0.8073], ["Si", 0.5987, 0.181, 0.9412], ["O", 0.682, 0.3557, 0.6382], ["O", 0.9967, 0.2315, 0.6858], ["Hf", 0.1204, 0.3711, 0.7442], ["O", 0.6433, 0.5036, 0.8057], ["O", 0.8277, 0.6654, 0.6378], ["Hf", 0.9918, 0.9762, 0.8908], ["O", 0.2124, 0.0805, 0.8044], ["N", 0.4301, 0.7931, 0.7531], ["O", 0.3416, 0.6863, 0.9657], ["N", 0.6845, 0.2842, 0.7823], ["O", 0.2877, 0.6457, 0.7987], ["N", 0.6811, 0.8618, 0.642], ["Si", 0.4634, 0.052, 0.8229], ["O", 0.7445, 0.2188, 0.9242], ["O", 0.1367, 0.6911, 0.915], ["O", 0.3182, 0.1595, 0.9638]]}, "structure_after_r2scan": {"lattice_angstrom": [[9.228, 5.328, 0.0], [-9.228, 5.328, 0.0], [0.0, 0.0, 45.443]], "sites_fractional": [["Si", 0.9996, 0.5024, 0.6022], ["Si", 0.1703, 0.8354, 0.6031], ["Si", 0.0038, 0.0022, 0.6038], ["Si", 0.1668, 0.336, 0.603], ["Si", 0.3292, 0.6687, 0.6044], ["Si", 0.34, 0.171, 0.6012], ["Si", 0.5009, 0.5022, 0.6034], ["Si", 0.6699, 0.8362, 0.6039], ["Si", 0.506, 0.0023, 0.6033], ["Si", 0.669, 0.3355, 0.6024], ["Si", 0.8343, 0.666, 0.6023], ["Si", 0.8333, 0.1668, 0.6017], ["C", 0.1671, 0.6693, 0.589], ["C", 0.337, 0.0005, 0.5896], ["C", 0.1696, 0.17, 0.5895], ["C", 0.3334, 0.5035, 0.5905], ["C", 0.4996, 0.8323, 0.5901], ["C", 0.5033, 0.3379, 0.5888], ["C", 0.6683, 0.6691, 0.5895], ["C", 0.8371, 0.0013, 0.5891], ["C", 0.6675, 0.1685, 0.5884], ["C", 0.8342, 0.5013, 0.588], ["C", 0.0031, 0.8347, 0.5901], ["C", 0.0004, 0.3346, 0.5894], ["Si", 0.1669, 0.6674, 0.5476], ["Si", 0.3342, 0.9994, 0.5477], ["Si", 0.1667, 0.1673, 0.5478], ["Si", 0.3335, 0.501, 0.5482], ["Si", 0.4996, 0.8326, 0.5482], ["Si", 0.5008, 0.3345, 0.5475], ["Si", 0.6668, 0.6672, 0.5479], ["Si", 0.8341, 0.9998, 0.5478], ["Si", 0.6664, 0.1668, 0.5474], ["Si", 0.8332, 0.5, 0.5473], ["Si", 0.0006, 0.8333, 0.548], ["Si", 0.9997, 0.3332, 0.5477], ["C", 0.1667, 0.5, 0.5339], ["C", 0.3333, 0.8333, 0.5339], ["C", 0.1667, 1.0, 0.5339], ["C", 0.3333, 0.3333, 0.5339], ["C", 0.5, 0.6667, 0.5339], ["C", 0.5, 0.1667, 0.5339], ["C", 0.6667, 0.5, 0.5339], ["C", 0.8333, 0.8333, 0.5339], ["C", 0.6667, 1.0, 0.5339], ["C", 0.8333, 0.3333, 0.5339], ["C", 0.0, 0.6667, 0.5339], ["C", 0.0, 0.1667, 0.5339], ["Si", 0.1667, 0.5, 0.4922], ["Si", 0.3333, 0.8333, 0.4922], ["Si", 0.1667, 1.0, 0.4922], ["Si", 0.3333, 0.3333, 0.4922], ["Si", 0.5, 0.6667, 0.4922], ["Si", 0.5, 0.1667, 0.4922], ["Si", 0.6667, 0.5, 0.4922], ["Si", 0.8333, 0.8333, 0.4922], ["Si", 0.6667, 1.0, 0.4922], ["Si", 0.8333, 0.3333, 0.4922], ["Si", 0.0, 0.6667, 0.4922], ["Si", 0.0, 0.1667, 0.4922], ["C", 0.1667, 0.6667, 0.4784], ["C", 0.3333, 0.0, 0.4784], ["C", 0.1667, 0.1667, 0.4784], ["C", 0.3333, 0.5, 0.4784], ["C", 0.5, 0.8333, 0.4784], ["C", 0.5, 0.3333, 0.4784], ["C", 0.6667, 0.6667, 0.4784], ["C", 0.8333, 0.0, 0.4784], ["C", 0.6667, 0.1667, 0.4784], ["C", 0.8333, 0.5, 0.4784], ["C", 0.0, 0.8333, 0.4784], ["C", 0.0, 0.3333, 0.4784], ["Si", 0.1667, 0.6667, 0.4368], ["Si", 0.3333, 0.0, 0.4368], ["Si", 0.1667, 0.1667, 0.4368], ["Si", 0.3333, 0.5, 0.4368], ["Si", 0.5, 0.8333, 0.4368], ["Si", 0.5, 0.3333, 0.4368], ["Si", 0.6667, 0.6667, 0.4368], ["Si", 0.8333, 0.0, 0.4368], ["Si", 0.6667, 0.1667, 0.4368], ["Si", 0.8333, 0.5, 0.4368], ["Si", 0.0, 0.8333, 0.4368], ["Si", 0.0, 0.3333, 0.4368], ["C", 1.0, 0.5, 0.4231], ["C", 0.1667, 0.8333, 0.4231], ["C", 0.0, 0.0, 0.4231], ["C", 0.1667, 0.3333, 0.4231], ["C", 0.3333, 0.6667, 0.4231], ["C", 0.3333, 0.1667, 0.4231], ["C", 0.5, 0.5, 0.4231], ["C", 0.6667, 0.8333, 0.4231], ["C", 0.5, 1.0, 0.4231], ["C", 0.6667, 0.3333, 0.4231], ["C", 0.8333, 0.6667, 0.4231], ["C", 0.8333, 0.1667, 0.4231], ["Si", 1.0, 0.5, 0.3814], ["Si", 0.1667, 0.8333, 0.3814], ["Si", 0.0, 0.0, 0.3814], ["Si", 0.1667, 0.3333, 0.3814], ["Si", 0.3333, 0.6667, 0.3814], ["Si", 0.3333, 0.1667, 0.3814], ["Si", 0.5, 0.5, 0.3814], ["Si", 0.6667, 0.8333, 0.3814], ["Si", 0.5, 1.0, 0.3814], ["Si", 0.6667, 0.3333, 0.3814], ["Si", 0.8333, 0.6667, 0.3814], ["Si", 0.8333, 0.1667, 0.3814], ["C", 0.1667, 0.6667, 0.3675], ["C", 0.3333, 0.0, 0.3675], ["C", 0.1667, 0.1667, 0.3675], ["C", 0.3333, 0.5, 0.3675], ["C", 0.5, 0.8333, 0.3675], ["C", 0.5, 0.3333, 0.3675], ["C", 0.6667, 0.6667, 0.3675], ["C", 0.8333, 0.0, 0.3675], ["C", 0.6667, 0.1667, 0.3675], ["C", 0.8333, 0.5, 0.3675], ["C", 0.0, 0.8333, 0.3675], ["C", 0.0, 0.3333, 0.3675], ["H", 0.1667, 0.6667, 0.344], ["H", 0.3333, 0.0, 0.344], ["H", 0.1667, 0.1667, 0.344], ["H", 0.3333, 0.5, 0.344], ["H", 0.5, 0.8333, 0.344], ["H", 0.5, 0.3333, 0.344], ["H", 0.6667, 0.6667, 0.344], ["H", 0.8333, 0.0, 0.344], ["H", 0.6667, 0.1667, 0.344], ["H", 0.8333, 0.5, 0.344], ["H", 0.0, 0.8333, 0.344], ["H", 0.0, 0.3333, 0.344], ["Si", 0.9918, 0.4921, 0.9981], ["Si", 0.1652, 0.831, 0.9996], ["Si", 0.9997, 0.9954, 0.0027], ["Si", 0.164, 0.3343, 0.9978], ["Si", 0.3311, 0.6659, 0.0008], ["Si", 0.3285, 0.1637, 0.9995], ["Si", 0.4926, 0.4999, 0.9991], ["Si", 0.6685, 0.8339, 0.9999], ["Si", 0.5016, 0.0021, 0.9998], ["Si", 0.6614, 0.3301, 0.0004], ["Si", 0.8322, 0.6625, 0.0], ["Si", 0.8349, 0.1618, 0.0041], ["C", 0.1608, 0.6615, 0.0129], ["C", 0.3334, 0.999, 0.0133], ["C", 0.165, 0.167, 0.0135], ["C", 0.3293, 0.499, 0.0141], ["C", 0.501, 0.8347, 0.013], ["C", 0.4958, 0.333, 0.0129], ["C", 0.6641, 0.6646, 0.0124], ["C", 0.8321, 0.9951, 0.0163], ["C", 0.6669, 0.1654, 0.014], ["C", 0.8294, 0.4951, 0.0136], ["C", 0.9996, 0.8293, 0.0144], ["C", 0.9991, 0.3325, 0.0138], ["Si", 0.1647, 0.6649, 0.0549], ["Si", 0.3333, 0.9996, 0.0551], ["Si", 0.1668, 0.1675, 0.0551], ["Si", 0.3321, 0.4992, 0.0552], ["Si", 0.5005, 0.8338, 0.0551], ["Si", 0.4989, 0.3336, 0.0549], ["Si", 0.6659, 0.6662, 0.0548], ["Si", 0.8328, 0.9985, 0.0566], ["Si", 0.6663, 0.1663, 0.0557], ["Si", 0.8329, 0.499, 0.0552], ["Si", 0.0002, 0.8322, 0.0556], ["Si", 0.0009, 0.3342, 0.0554], ["C", 0.1667, 0.5, 0.0691], ["C", 0.3333, 0.8333, 0.0691], ["C", 0.1667, 1.0, 0.0691], ["C", 0.3333, 0.3333, 0.0691], ["C", 0.5, 0.6667, 0.0691], ["C", 0.5, 0.1667, 0.0691], ["C", 0.6667, 0.5, 0.0691], ["C", 0.8333, 0.8333, 0.0691], ["C", 0.6667, 1.0, 0.0691], ["C", 0.8333, 0.3333, 0.0691], ["C", 0.0, 0.6667, 0.0691], ["C", 0.0, 0.1667, 0.0691], ["Si", 0.1667, 0.5, 0.1108], ["Si", 0.3333, 0.8333, 0.1108], ["Si", 0.1667, 1.0, 0.1108], ["Si", 0.3333, 0.3333, 0.1108], ["Si", 0.5, 0.6667, 0.1108], ["Si", 0.5, 0.1667, 0.1108], ["Si", 0.6667, 0.5, 0.1108], ["Si", 0.8333, 0.8333, 0.1108], ["Si", 0.6667, 1.0, 0.1108], ["Si", 0.8333, 0.3333, 0.1108], ["Si", 0.0, 0.6667, 0.1108], ["Si", 0.0, 0.1667, 0.1108], ["C", 0.1667, 0.6667, 0.1247], ["C", 0.3333, 0.0, 0.1247], ["C", 0.1667, 0.1667, 0.1247], ["C", 0.3333, 0.5, 0.1247], ["C", 0.5, 0.8333, 0.1247], ["C", 0.5, 0.3333, 0.1247], ["C", 0.6667, 0.6667, 0.1247], ["C", 0.8333, 0.0, 0.1247], ["C", 0.6667, 0.1667, 0.1247], ["C", 0.8333, 0.5, 0.1247], ["C", 0.0, 0.8333, 0.1247], ["C", 0.0, 0.3333, 0.1247], ["Si", 0.1667, 0.6667, 0.1662], ["Si", 0.3333, 0.0, 0.1662], ["Si", 0.1667, 0.1667, 0.1662], ["Si", 0.3333, 0.5, 0.1662], ["Si", 0.5, 0.8333, 0.1662], ["Si", 0.5, 0.3333, 0.1662], ["Si", 0.6667, 0.6667, 0.1662], ["Si", 0.8333, 0.0, 0.1662], ["Si", 0.6667, 0.1667, 0.1662], ["Si", 0.8333, 0.5, 0.1662], ["Si", 0.0, 0.8333, 0.1662], ["Si", 0.0, 0.3333, 0.1662], ["C", 1.0, 0.5, 0.18], ["C", 0.1667, 0.8333, 0.18], ["C", 0.0, 0.0, 0.18], ["C", 0.1667, 0.3333, 0.18], ["C", 0.3333, 0.6667, 0.18], ["C", 0.3333, 0.1667, 0.18], ["C", 0.5, 0.5, 0.18], ["C", 0.6667, 0.8333, 0.18], ["C", 0.5, 1.0, 0.18], ["C", 0.6667, 0.3333, 0.18], ["C", 0.8333, 0.6667, 0.18], ["C", 0.8333, 0.1667, 0.18], ["Si", 1.0, 0.5, 0.2216], ["Si", 0.1667, 0.8333, 0.2216], ["Si", 0.0, 0.0, 0.2216], ["Si", 0.1667, 0.3333, 0.2216], ["Si", 0.3333, 0.6667, 0.2216], ["Si", 0.3333, 0.1667, 0.2216], ["Si", 0.5, 0.5, 0.2216], ["Si", 0.6667, 0.8333, 0.2216], ["Si", 0.5, 1.0, 0.2216], ["Si", 0.6667, 0.3333, 0.2216], ["Si", 0.8333, 0.6667, 0.2216], ["Si", 0.8333, 0.1667, 0.2216], ["C", 0.1667, 0.6667, 0.2355], ["C", 0.3333, 0.0, 0.2355], ["C", 0.1667, 0.1667, 0.2355], ["C", 0.3333, 0.5, 0.2355], ["C", 0.5, 0.8333, 0.2355], ["C", 0.5, 0.3333, 0.2355], ["C", 0.6667, 0.6667, 0.2355], ["C", 0.8333, 0.0, 0.2355], ["C", 0.6667, 0.1667, 0.2355], ["C", 0.8333, 0.5, 0.2355], ["C", 0.0, 0.8333, 0.2355], ["C", 0.0, 0.3333, 0.2355], ["H", 0.1667, 0.6667, 0.2591], ["H", 0.3333, 0.0, 0.2591], ["H", 0.1667, 0.1667, 0.2591], ["H", 0.3333, 0.5, 0.2591], ["H", 0.5, 0.8333, 0.2591], ["H", 0.5, 0.3333, 0.2591], ["H", 0.6667, 0.6667, 0.2591], ["H", 0.8333, 0.0, 0.2591], ["H", 0.6667, 0.1667, 0.2591], ["H", 0.8333, 0.5, 0.2591], ["H", 0.0, 0.8333, 0.2591], ["H", 0.0, 0.3333, 0.2591], ["O", 0.7631, 0.3782, 0.8407], ["O", 0.5638, 0.9686, 0.836], ["O", 0.8137, 0.1476, 0.6374], ["Si", 0.3267, 0.1695, 0.9282], ["O", 0.9128, 0.5903, 0.7365], ["O", 0.5018, 0.1867, 0.8262], ["O", 0.6432, 0.3076, 0.9647], ["Si", 0.2268, 0.7406, 0.663], ["N", 0.7434, 0.5717, 0.6923], ["O", 0.2296, 0.6146, 0.8665], ["O", 0.4717, 0.1587, 0.9196], ["O", 0.3324, 0.3327, 0.8091], ["Si", 0.7393, 0.5314, 0.7277], ["O", 0.8592, 0.1015, 0.8161], ["O", 0.1709, 0.8298, 0.9636], ["O", 0.7043, 0.0449, 0.6879], ["O", 0.9994, 0.5145, 0.6377], ["N", 0.3446, 0.8098, 0.6924], ["O", 0.5055, 0.5115, 0.6392], ["Si", 0.151, 0.9082, 0.8266], ["O", 0.9821, 0.9836, 0.967], ["Si", 0.221, 0.4816, 0.8854], ["Si", 0.728, 0.4455, 0.8691], ["O", 0.1862, 0.8175, 0.7373], ["O", 0.0639, 0.91, 0.854], ["Si", 0.2732, 0.199, 0.7865], ["Hf", 0.2073, 0.7183, 0.778], ["O", 0.0597, 0.3656, 0.8963], ["O", 0.1006, 0.7639, 0.8063], ["Hf", 0.4097, 0.7974, 0.8638], ["Hf", 0.3729, 0.6446, 0.7114], ["O", 0.2724, 0.017, 0.6991], ["Si", 0.3965, 0.6116, 0.7742], ["O", 0.4671, 0.504, 0.9634], ["Hf", 0.6579, 0.6621, 0.6636], ["O", 0.8209, 0.9318, 0.868], ["Si", 0.6768, 0.0037, 0.6529], ["O", 0.3215, 0.546, 0.9156], ["Hf", 0.3098, 0.7989, 0.9368], ["O", 0.5911, 0.4615, 0.865], ["O", 0.8363, 0.3381, 0.6927], ["O", 0.0702, 0.6549, 0.6854], ["Si", 0.5512, 0.2177, 0.7535], ["O", 0.5117, 0.0179, 0.9622], ["Si", 0.6488, 0.3247, 0.812], ["O", 0.6975, 0.6103, 0.7536], ["Si", 0.5178, 0.9351, 0.7614], ["O", 0.4096, 0.2118, 0.7675], ["O", 0.3534, 0.1686, 0.6368], ["Si", 0.8438, 0.1948, 0.6996], ["O", 0.1589, 0.1979, 0.7625], ["O", 0.851, 0.1417, 0.9681], ["O", 0.025, 0.005, 0.6396], ["Hf", 0.8344, 0.1834, 0.7813], ["O", 0.1384, 0.5695, 0.7391], ["O", 0.1895, 0.0525, 0.9105], ["O", 0.3362, 0.4917, 0.7481], ["Si", 0.3379, 0.9331, 0.7155], ["Hf", 0.2016, 0.0665, 0.664], ["Hf", 0.7364, 0.8965, 0.8302], ["O", 0.8394, 0.6518, 0.9649], ["O", 0.9688, 0.4683, 0.9612], ["Hf", 0.9415, 0.637, 0.93], ["O", 0.187, 0.8432, 0.6415], ["O", 0.9116, 0.7799, 0.9104], ["O", 0.2373, 0.2416, 0.6845], ["O", 0.3002, 0.6722, 0.6411], ["Si", 0.1508, 0.3197, 0.6736], ["N", 0.1619, 0.3486, 0.9597], ["Si", 0.3254, 0.4364, 0.9413], ["O", 0.552, 0.6817, 0.6972], ["Si", 0.6912, 0.6326, 0.7888], ["O", 0.2934, 0.4125, 0.8644], ["O", 0.0313, 0.3597, 0.7781], ["O", 0.3085, 0.9211, 0.8413], ["O", 0.911, 0.0699, 0.9209], ["O", 0.4072, 0.9326, 0.7898], ["Hf", 0.8324, 0.4791, 0.6644], ["O", 0.5224, 0.6121, 0.7932], ["O", 0.5306, 0.0013, 0.6395], ["O", 0.4474, 0.8691, 0.9028], ["Hf", 0.4553, 0.491, 0.8379], ["O", 0.6747, 0.9767, 0.7715], ["Hf", 0.9615, 0.2995, 0.9339], ["O", 0.2044, 0.46, 0.6949], ["O", 0.1633, 0.3453, 0.6389], ["O", 0.5225, 0.7056, 0.8484], ["O", 0.6971, 0.8624, 0.9634], ["O", 0.3539, 0.3285, 0.9205], ["Si", 0.8515, 0.9976, 0.9526], ["O", 0.6348, 0.3553, 0.7322], ["O", 0.8212, 0.4865, 0.8975], ["N", 0.4893, 0.0429, 0.7372], ["Si", 0.0683, 0.6532, 0.7216], ["O", 0.8854, 0.1936, 0.7346], ["N", 0.7964, 0.7721, 0.8087], ["Si", 0.5988, 0.1745, 0.9416], ["O", 0.6796, 0.344, 0.638], ["O", 0.9888, 0.2084, 0.6849], ["Hf", 0.115, 0.3367, 0.7434], ["O", 0.6362, 0.4672, 0.8047], ["O", 0.8261, 0.6554, 0.6385], ["Hf", 0.9913, 0.96, 0.8905], ["O", 0.205, 0.0445, 0.8043], ["N", 0.4202, 0.7575, 0.7532], ["O", 0.3396, 0.6811, 0.9652], ["N", 0.6766, 0.2472, 0.7821], ["O", 0.2803, 0.6057, 0.7983], ["N", 0.6765, 0.8499, 0.6421], ["Si", 0.4577, 0.0191, 0.8223], ["O", 0.7446, 0.2118, 0.9246], ["O", 0.1326, 0.6786, 0.916], ["O", 0.3175, 0.1533, 0.964]]}, "definitions": "The barrier for holes is the channel's valence edge less the insulator's, and that for electrons is the insulator's conduction edge less the channel's. By our own rule, the glass's valence edge passes over one filled level for every 20 anions, which in oxides usually puts it 0.2 to 0.7 eV under the highest, and with nitrogen can put it further. Its conduction edge passes over up to as many empty levels that are spread over fewer than ten atoms.", "run_times": ["r²SCAN and HSE06 on the channel's crystal (8 atoms): 8 s on 16 vCPUs (Intel Xeon).", "melt, quench and vibrations of the glass with PET-MAD, 6 runs (110 atoms): 2,284 to 2,902 s each on 4 vCPUs (AMD EPYC).", "r²SCAN relaxation of the glass in the DFT code, 6 runs (110 atoms): 137 to 365 s each on 16 vCPUs (AMD EPYC, Intel Xeon).", "levels of the glass in the DFT code, once with HSE06 and twice with dielectric-dependent PBE0, 6 runs (110 atoms): 372 to 637 s each on 16 vCPUs (AMD EPYC, Intel Xeon).", "melt and quench of the insulator on the channel with PET-MAD, 10 runs (281 atoms): 1,074 to 1,912 s each on 16 vCPUs (AMD EPYC, Intel Xeon).", "r²SCAN relaxation of the stack in the DFT code, 10 runs (377 atoms): 269 to 599 s each on 16 vCPUs (AMD EPYC, Intel Xeon)."]}